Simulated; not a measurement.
{"formula": "Fe2CrAl", "space_group": "P4/mmm", "property": "optical response and colour of a metal", "method": {"name": "r²SCAN", "program": "dft", "known_error": "In our tests on 21 metals, its reflectance near 633 nm missed the measured one by 4 percentage points in the median, but by 19 to 28 in copper, TiN and AuAl₂, and in an earlier test by 38 in VN."}, "notes": ["The spectrum is that of independent particles, without local fields or spin–orbit coupling. The free electrons' damping isn't calculated, but taken as 0.1 eV. The transitions between bands are smeared by 0.1 eV, and their lifetimes, which would smooth peaks and dips, are left out.", "A reflectance is a flat surface's at normal incidence, and the colour is that of its mirror reflection in daylight. They and ε are means over polarisations. The film is free-standing and has that mean ε, and the sunlight is AM1.5G. The sphere is far smaller than the wavelength, and a value for a range is a mean over photon energy.", "These are the figures of the magnetic order that is given, and can change much with that order. The plasma energy and colour can be far off if the moments are false.", "The lowest plasmon is taken as the first energy at which ε₁ rises through zero with an ε₂ under 2, or under 5 if that zero is sharp. The strongest peak of energy loss can lie far higher. Over 8 eV ε₁ often grazes zero, so the plasmon can be many eV wide, and another zero could have counted. Its energy hasn't been tested against measurement.", "The remaining notes are on the crystal's structure and ground state.", "r²SCAN puts the magnetic metals Cr, Fe and Co too low in energy beside many of their compounds, so one that has been made can seem unstable, most of all where that element is among its competing phases.", "r²SCAN can give a metal moments that are too large, or that the real one lacks, and can choose the wrong order."], "caution": "The crystal's structure or ground state is in some doubt; see the notes after the results.", "values": {"unscreened_plasma_energy_of_free_electrons_eV": 3.28, "polarisation_of_plasmon_and_onset": "none, as they are those of the mean ε", "lowest_plasmon_eV": 17.42, "interband_onset_eV": null, "reflectance_percent": {"450 nm": 56, "550 nm": 57, "633 nm": 55, "650 nm": 56}, "permittivity_at_633_nm": {"ε1": 6.0, "ε2": 27}, "interband_ε2": {"0.5 eV": 39, "0.75 eV": 54, "1 eV": 46, "1.25 eV": 33, "1.5 eV": 24, "2 eV": 26, "3 eV": 19, "5 eV": 11}, "colour_CIELAB": {"L*": 80, "a*": -2, "b*": 0, "C*": 2}, "sunlight_absorbed_by_an_opaque_piece_percent": 42, "daylight_through_a_10_nm_film_percent": 16, "width_of_hyperbolic_range_eV": 0.0, "absorption_of_a_small_sphere_in_water_um2_per_um3": {"400 to 700 nm": 11, "700 to 1350 nm": 4.3}, "mean_interband_ε2_from_800_to_2500_nm": 41}, "structure": {"cell": {"a": 2.891, "c": 5.744}, "sites": [["Fe", "2g", 0, 0, 0.234], ["Cr", "1c", 0.5, 0.5, 0], ["Al", "1d", 0.5, 0.5, 0.5]], "relaxed_in": "r²SCAN", "starting_structure": "a calculated one from the Materials Project"}, "ground_state": {"method": "r²SCAN", "program": "dft", "energy_above_hull_meV_per_atom": 221, "magnetic_order": "antiferromagnetic", "kind_of_order_is_decided_in_this_method": false}, "notes_on_the_results": {"notes": ["The free electrons' plasma energy is 3.28 eV (3.2 across c and 3.4 along c). The mean ε₁ first rises through zero at 0.45 eV, but with an ε₂ of 48 that is too damped to count as a plasmon. The lowest zero that is sharp, or has little loss, is the plasmon at 17.42 eV.", "Up to 8 eV, the mean ε₂ of the transitions between bands has a local peak of 56 at 0.8 eV. It is already over 1 at 0.3 eV, the lowest energy that is looked at, so no onset is given. A clear window, in which it stays under 1 just above the plasmon, is looked for only where the plasmon lies under 5 eV.", "At 633 nm, depending on the polarisation, it reflects 54% across c and 57% along c, a contrast of 3 points.", "The absorption of a small sphere of it in water has no strong, clear peak between 0.5 and 5 eV, but rises to 47 μm² per μm³ by 5 eV. The sphere's plasmon needs ε₁ near −3.5 and a small ε₂.", "From 0.89 eV to 1.33 eV, ε₁ is negative for one polarisation and positive for another, and that is the widest of several such stretches. But to count as hyperbolic it has to be larger in size than ε₂ in both, and no such range is 0.05 eV wide. Within that stretch it comes nearest at 0.98 eV, where ε is 8.7 + 45i across c and −12 + 57i along c.", "The remaining notes are on the crystal's structure and ground state.", "Another structure of this formula, one from the Materials Project in space group Fm-3m, lies 43 meV per atom below the crystal.", "The magnetic order is undecided, since the lowest states are too close to rank with confidence."]}, "run_times": {"this_property": ["r²SCAN single point with independent-particle optics (8 atoms, 2,304 k-points, 1,152-point k-mesh for the optics, 112 bands, k·p interpolation between the k-points, spin-polarised): 54 s on 16 vCPUs (AMD EPYC)."]}}